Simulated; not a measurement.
{"formula": "Mn2ZrSnO6", "space_group": "R3", "property": "phonon spectrum", "method": {"name": "harmonic phonons by finite displacements in r²SCAN+U", "program": "The DFT code for the forces and phonopy 4.13 for the interpolation, with our own scripts for the force constants and sums", "known_error": "In our tests of r²SCAN on magnetic insulators, mostly with a U, the highest optical frequency at Γ, without any longitudinal shift, was typically 1% from the measured one and at worst 35% (17 crystals), and the entropy, which lacks the spins' part, up to 22% too low (4)."}, "notes": ["The force constants are from frozen waves at 4 distinct wavevectors, on a superlattice that is at least 10 Å across.", "The LO–TO splitting is from Born charges and ε∞ found by perturbation theory with PBEsol+U, on the crystal as relaxed in PBEsol+U, with a U of 3.9 eV on Mn, so the longitudinal modes and the highest frequency are less sure than the rest.", "The optical frequencies at Γ are without the shift of the longitudinal modes.", "The sums over the modes are given whether or not the crystal survives to each temperature, and leave out anharmonicity, thermal expansion and the spins' part.", "The forces are those of its calculated ferrimagnetic order at 0 K.", "An instability between the calculated wavevectors could be missed, as could a weak one to a uniform strain.", "The Debye temperature is that of a Debye spectrum with the same mean frequency, and can lie far from the usual one, which rests on the sound waves.", "The dispersion's lines are in the reciprocal axes of the conventional cell, and run from Γ up to the wave that doubles the primitive cell. A point with * is interpolated, which is least sure for the lowest branches, and can make a real mode imaginary. At ζ = 0 the longitudinal modes have their shift for that direction.", "Wavevectors q are in the reciprocal axes of the conventional cell.", "The values leave out spin–orbit coupling.", "The remaining notes are on the crystal's structure and ground state.", "In our tests on oxides of divalent Mn or Ni, the gap in r²SCAN with a U was mostly too narrow, by up to 1.8 eV.", "r²SCAN+U can choose the wrong magnetic order, or give one to a crystal that really has none."], "structure": {"cell": {"a": 5.403, "c": 14.291}, "sites": [["Mn", "3a", 0, 0, 0], ["Mn", "3a", 0, 0, 0.4955], ["Zr", "3a", 0, 0, 0.2169], ["Sn", "3a", 0, 0, 0.7142], ["O", "9b", 0.0467, 0.3502, 0.7842], ["O", "9b", 0.0486, 0.6932, 0.286]], "relaxed_in": "r²SCAN+U (U = 1.7 eV on Mn)", "starting_structure": "a calculated one from the Alexandria database"}, "values": {"has_imaginary_modes": false, "highest_frequency_cm-1": 723, "optical_frequencies_at_gamma_cm-1": [133, 163, 169, 169, 196, 196, 224, 224, 237, 240, 240, 284, 286, 286, 355, 355, 367, 406, 437, 437, 476, 515, 515, 547, 585, 585, 722], "highest_longitudinal_frequency_at_gamma_cm-1": 723, "frequencies_at_zone_boundary_cm-1": {"q = (0, 1/2, 1)": [93, 110, 123, 125, 140, 152, 163, 179, 196, 215, 224, 246, 250, 273, 282, 295, 318, 358, 378, 386, 410, 420, 474, 476, 534, 547, 566, 578, 680, 703], "q = (1/2, 0, 1/2)": [104, 107, 113, 116, 140, 143, 189, 198, 211, 216, 229, 234, 258, 264, 280, 283, 330, 333, 360, 378, 418, 422, 457, 477, 496, 543, 573, 596, 695, 716], "q = (0, 0, 3/2)": [114, 114, 121, 121, 126, 138, 194, 216, 216, 225, 234, 234, 266, 266, 271, 271, 334, 371, 390, 390, 403, 403, 469, 473, 507, 507, 589, 589, 696, 719]}, "dispersion_cm-1": {"(ζ, 0, 0)": {"ζ = 0": [0, 0, 0, 133, 163, 169, 176, 196, 196, 224, 236, 237, 240, 249, 284, 286, 288, 355, 367, 406, 429, 437, 476, 476, 515, 547, 547, 585, 687, 722], "ζ = 3/4*": [92, 100, 123, 131, 139, 158, 178, 188, 208, 214, 222, 248, 258, 276, 285, 289, 319, 346, 372, 391, 414, 422, 462, 474, 512, 537, 562, 595, 692, 713], "ζ = 3/2": [93, 110, 123, 125, 140, 152, 163, 179, 196, 215, 224, 246, 250, 273, 282, 295, 318, 358, 378, 386, 410, 420, 474, 476, 534, 547, 566, 578, 680, 703]}, "(ζ, ζ, 0)": {"ζ = 0": [0, 0, 0, 133, 163, 169, 176, 196, 196, 224, 236, 237, 240, 249, 284, 286, 288, 355, 367, 406, 429, 437, 476, 476, 515, 547, 547, 585, 687, 722], "ζ = 1/3*": [101, 108, 118, 127, 135, 149, 156, 183, 208, 220, 228, 239, 262, 270, 287, 303, 320, 337, 370, 377, 413, 420, 459, 473, 515, 554, 570, 584, 691, 708], "ζ = 1/2": [93, 110, 123, 125, 140, 152, 163, 179, 196, 215, 224, 246, 250, 273, 282, 295, 318, 358, 378, 386, 410, 420, 474, 476, 534, 547, 566, 578, 680, 703]}, "(0, 0, ζ)": {"ζ = 0": [0, 0, 0, 133, 169, 169, 174, 196, 196, 224, 224, 240, 240, 283, 286, 286, 355, 355, 362, 381, 418, 437, 437, 479, 515, 515, 585, 585, 682, 723], "ζ = 3/4*": [69, 69, 110, 130, 147, 150, 167, 204, 211, 229, 233, 248, 251, 260, 283, 283, 347, 360, 372, 375, 423, 428, 444, 479, 502, 520, 580, 594, 688, 722], "ζ = 3/2": [114, 114, 121, 121, 126, 138, 194, 216, 216, 225, 234, 234, 266, 266, 271, 271, 334, 371, 390, 390, 403, 403, 469, 473, 507, 507, 589, 589, 696, 719]}}, "density_of_states": {"bin_width_cm-1": 40, "percent_of_modes": [0, 1, 8, 11, 7, 12, 8, 9, 4, 7, 7, 6, 3, 4, 7, 0, 0, 6, 0]}, "mean_frequency_cm-1": 329, "mean_frequency_by_element_cm-1": {"Mn": 187, "Zr": 221, "Sn": 211, "O": 415}, "debye_temperature_of_the_mean_frequency_K": 632, "widest_gap_cm-1": 84, "branch_groups": [{"branches": 24, "range_cm-1": [0, 481], "kinetic_energy_percent": {"O": 51, "Mn": 25, "Sn": 12, "Zr": 12}}, {"branches": 4, "range_cm-1": [496, 596], "kinetic_energy_percent": {"O": 95}}, {"branches": 1, "range_cm-1": [680, 696], "kinetic_energy_percent": {"O": 93}}, {"branches": 1, "range_cm-1": [703, 723], "kinetic_energy_percent": {"O": 98}}], "zero_point_energy_meV_per_atom": 61.3, "vibrational_free_energy_meV_per_atom": {"50 K": 61, "100 K": 60, "200 K": 51, "298 K": 34, "600 K": -56, "1000 K": -230}, "vibrational_entropy_J_per_K_mol_atoms": {"50 K": 1.0, "100 K": 4.6, "200 K": 13.0, "298 K": 20.2, "600 K": 35.5, "1000 K": 47.7}, "isochoric_heat_capacity_J_per_K_mol_atoms": {"50 K": 2.6, "100 K": 8.3, "200 K": 16.0, "298 K": 19.8, "600 K": 23.4, "1000 K": 24.4}, "isochoric_specific_heat_at_298_K_J_per_g_K": 0.476, "mean_on_site_force_constant_N_per_m": {"Mn": 136, "Zr": 334, "Sn": 407, "O": 186}, "rms_displacement_along_one_axis_at_298_K_Å": {"Mn": 0.08, "Zr": 0.06, "Sn": 0.056, "O": 0.079}, "rms_displacement_along_one_axis_at_0_K_Å": {"Mn": 0.044, "Zr": 0.033, "Sn": 0.03, "O": 0.056}, "rms_displacement_by_axis_at_298_K_Å": {"Mn": {"c": 0.09, "perpendicular to c": 0.075}, "Zr": {"c": 0.061, "perpendicular to c": 0.06}, "Sn": {"c": 0.058, "perpendicular to c": 0.055}, "O": {"c": 0.085, "perpendicular to c": 0.076}}}, "ground_state": {"method": "r²SCAN+U", "program": "dft", "energy_above_hull_meV_per_atom": 28, "magnetic_order": "ferrimagnetic"}, "notes_on_the_results": {"notes": ["The zone's boundary is listed only where a wave doubles the cell. The softest mode there has 39% of its kinetic energy on Mn, 24% on Sn, 20% on Zr and 17% on O.", "The remaining notes are on the crystal's structure and ground state.", "Its opposed Mn moments are equal, as in an antiferromagnet, and it counts as ferrimagnetic only because no symmetry relates their sites."]}, "run_times": {"this_property": ["r²SCAN+U single point, 21 runs (10 atoms, 128 k-points, spin-polarised): 28 to 44 s each on 4 vCPUs (Intel Xeon), summing to 14 min.", "r²SCAN+U single point, 72 runs (20 atoms, 64 k-points, spin-polarised): 11 to 59 s each on 16 vCPUs, summing to 27 min.", "PBEsol+U single point, 2 runs (10 atoms, spin-polarised): 9 s (98 k-points) and 17 s (7×7×7 k-mesh) on 4 vCPUs (Intel Xeon).", "PBEsol+U relaxation (10 atoms, 98 k-points, spin-polarised, 5 steps): 13 s on 4 vCPUs (Intel Xeon).", "PBEsol+U single point with band energies (10 atoms, 7×7×7 k-mesh, bands at 89 k-points, spin-polarised): 13 s on 16 vCPUs (Intel Xeon).", "PBEsol+U single point with band energies, 4 runs (10 atoms, 7×7×7 k-mesh, spin-polarised): from 20 s (bands at 26 k-points) to 22 s (bands at 7 k-points) on 4 vCPUs (Intel Xeon), summing to 86 s.", "PBEsol+U DFPT permittivity and Born charges with their ground state (10 atoms, 5×5×5 k-mesh, further k-points of its own for the field's response, spin-polarised): 23 s on 16 vCPUs (Intel Xeon).", "phonopy, phonon spectrum and thermal properties from given force constants (10 atoms): 7 s on 4 vCPUs (AMD EPYC).", "phonopy, phonon density of states from given force constants (10 atoms): 4 s on 4 vCPUs (AMD EPYC).", "phonopy, phonon dispersion from given force constants (10 atoms): 2 s on 4 vCPUs (AMD EPYC).", "Together these used 8.5 vCPU-hours."]}}